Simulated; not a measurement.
{"formula": "PbMoBr6", "space_group": "C2/m", "property": "effective masses", "method": {"name": "r²SCAN+U+rVV10 without spin–orbit coupling or phonons, as the bare bands' conductivity masses, averaged over each edge's carriers at 300 K", "program": "The DFT code and BoltzTraP2 26.3.1", "known_error": "Our tests don't cover masses that fail their checks, or that are from a gap under 0.1 eV."}, "notes": ["These masses can depend strongly on the U, and with the same U two codes differed by a quarter in one of our tests. Real carriers in such a crystal may hop as small polarons, which are left out.", "The remaining notes are on the crystal's structure and ground state.", "r²SCAN+U+rVV10 can choose the wrong magnetic order, or give one to a crystal that really has none."], "caution": "Some of these results are doubtful; see the notes after them.", "values": {"electron_mass_mₑ": null, "hole_mass_mₑ": null}, "structure": {"cell": {"a": 6.488, "b": 11.518, "c": 7.198, "beta": 100.13}, "sites": [["Pb", "2a", 0, 0, 0], ["Mo", "2c", 0, 0, 0.5], ["Br", "4i", 0.3269, 0, 0.7688], ["Br", "8j", -0.1629, 0.1568, 0.693]], "relaxed_in": "r²SCAN+U+rVV10 (U = 2.7 eV on Mo)", "starting_structure": "a calculated one from the Alexandria database"}, "ground_state": {"method": "r²SCAN+U+rVV10", "program": "dft", "energy_above_hull_meV_per_atom": 92, "magnetic_order": "antiferromagnetic"}, "notes_on_the_results": {"notes": ["Carrier masses, by BoltzTraP2 on the DFT code's bands in r²SCAN+U+rVV10 without spin–orbit coupling, whose gap is 0.08 eV. They are averaged over the carriers in all of a band edge's valleys at 300 K, with one relaxation time. The figures in these notes are only a guide, and aren't given as values.", "Electrons: 0.19 mₑ at 2° from the normal to the ab plane, 1.81 along b and 3.15 at 2° from a, with a harmonic mean of 0.49. Their density-of-states mass, with all bands and valleys, is 0.86 mₑ. At the edge's own wavevector, the next band of its spin lies 2.86 eV higher. Among the states within 0.1 eV of the edge, that vertical distance falls to about 2.77 eV.", "Holes: 0.44 mₑ normal to the ab plane, 1.80 along b and 5.24 along a, with a harmonic mean of 0.99. Their density-of-states mass, with all bands and valleys, is 1.97 mₑ. At the edge's own wavevector, the next band of its spin lies 0.48 eV lower. Among the states within 0.1 eV of the edge, that vertical distance falls to about 0.21 eV.", "The magnetic cell is twice as large as the crystal's primitive cell. That folds the bands, so the next band can be the same one, brought from another wavevector.", "With a gap under 0.1 eV the masses are unsure, since a slight error in the levels could close it, or change a light mass greatly.", "The remaining notes are on the crystal's structure and ground state.", "The crystal's relaxation moved far from the starting structure.", "The gap in r²SCAN+U+rVV10 may be too narrow, but a U on Mo or W can also open a gap in a crystal that is really a metal."]}, "run_times": {"this_property": ["r²SCAN+U+rVV10 single point with band energies, 5 runs (16 atoms, 192 k-points, spin-polarised): from 57 s (bands at 55 k-points) to 2.1 min (bands at 263 k-points) on 16 vCPUs (Intel Xeon), summing to 7.7 min.", "BoltzTraP2, band interpolation and Boltzmann transport (16 atoms, 8 bands, 559 irreducible k-points): 7 s on 4 vCPUs (AMD EPYC).", "Together these used 2.1 vCPU-hours."]}}